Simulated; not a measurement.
{"formula": "Pd4AgAu", "space_group": "Cmmm", "property": "band gap", "method": {"name": "HSE06, without phonons or spin–orbit coupling", "program": "dft", "known_error": "In our tests HSE06 closed several narrow gaps, of up to 0.3 eV, and an optical one of 0.75 eV. A zero can also be false where the real crystal has a lower symmetry."}, "values": {"band_gap_eV": 0.0, "band_gap_with_spin_orbit_eV": null}, "structure": {"cell": {"a": 3.948, "b": 12.048, "c": 3.959}, "sites": [["Pd", "4i", 0, 0.331, 0], ["Pd", "4j", 0, 0.1697, 0.5], ["Ag", "2a", 0, 0, 0], ["Au", "2c", 0.5, 0, 0.5]], "relaxed_in": "r²SCAN", "starting_structure": "a calculated one from the Alexandria database"}, "ground_state": {"method": "r²SCAN", "program": "dft", "energy_above_hull_meV_per_atom": 14, "band_gap_eV": 0.0, "band_gap_with_spin_orbit_eV": 0.0, "magnetic_order": "none"}, "notes_on_the_results": {"notes": ["HSE06 with spin–orbit coupling wasn't run, since so plain a metal would have no gap with it either."]}, "run_times": {"this_property": ["HSE06 single point with band energies (6 atoms, 300 k-points, bands at 9 k-points): 26 s on 16 vCPUs (AMD EPYC)."]}}